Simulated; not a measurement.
{"formula": "Ac2SF4", "space_group": "R-3m", "property": "orbital make-up of the electronic states", "method": {"name": "r²SCAN, with Löwdin's projections of the states", "program": "our DFT code", "known_error": "In our tests on 61 crystals, our DFT code and VASP agreed within 0.05 eV on a centre and 1 point on a share nine times in ten, but another choice of orbitals often changes a share by 10 to 60% of itself, and typically moves a centre by 0.1 eV, or by 0.3 for an early metal's d and 0.7 for a metal's p."}, "notes": ["Our DFT code projects the states on free atoms' orbitals, made orthogonal by Löwdin's method, and our own script averages over energy, so counts and shares are approximate.", "A shell's centre is the mean energy of the middle 80% of its filled states, over all its element's atoms, and its marks are the means around their 10% and 90% points. Its count includes its share of the bonds, so a formally empty shell has one too.", "What a shell has below the lowest energy that is counted, as in the 2s bands of N, O and F, is left out, so its count can be short.", "Energies are from the valence-band top, and states are counted down to −12 eV. A shell may have gaps between its marks, so its centre is a mean and needn't be a level. Weight in a distant band can pull a mark far out, and the centre too.", "The shares of the highest filled and the lowest empty state are means over any states that are degenerate with them. Those within 0.3 eV can differ, since a flatter band nearby can outweigh that state.", "The rest of the states lies in shells that aren't named, such as most elements' outer s, or in no orbital, as between the atoms. Most metals' empty p shells aren't projected on, so their neighbours' counts and shares take in part of that weight.", "The d shell of Ac is wide enough to take in part of the neighbours' states, so its weight in the filled states can be too high.", "The f shell of Ac is empty in the free atom, so its count is mixed in from other states, and its weight in the filled states depends much on the projection.", "r²SCAN puts the empty f levels of Ac too low, so their share of the lowest empty states can be too high.", "The values leave out spin–orbit coupling.", "The remaining notes are on the crystal's structure and ground state.", "The gap of a halide in r²SCAN is typically 25 to 35% too narrow, by our tests."], "structure": {"cell": {"a": 4.302, "c": 23.337}, "sites": [["Ac", "6c", 0, 0, 0.2457], ["S", "3a", 0, 0, 0], ["F", "6c", 0, 0, 0.138], ["F", "6c", 0, 0, 0.4295]], "relaxed_in": "r²SCAN", "starting_structure": "a calculated one from the Alexandria database"}, "values": {"filled_shells": {"Ac 6d": {"electrons_per_atom": 1.0, "centre_eV": -3.62, "lower_mark_eV": -7.5, "upper_mark_eV": -0.4}, "Ac 5f": {"electrons_per_atom": 0.4, "centre_eV": -3.41, "lower_mark_eV": -6.8, "upper_mark_eV": -0.4}, "S 3p": {"electrons_per_atom": 4.7, "centre_eV": -0.54, "lower_mark_eV": -0.9, "upper_mark_eV": -0.2}, "F 2p": {"electrons_per_atom": 5.4, "centre_eV": -4.19, "lower_mark_eV": -5.2, "upper_mark_eV": -3.4}}, "shares_within_0.3_eV_of_the_valence_band_top_percent": {"S 3p": 79, "Ac 6d": 9, "F 2p": 5, "Ac 5f": 5, "the rest": 3}, "shares_within_0.3_eV_of_the_conduction_band_bottom_percent": {"Ac 6d": 59, "Ac 5f": 15, "F 2p": 3, "S 3p": 1, "the rest": 23}, "shares_of_the_highest_filled_state_percent": {"S 3p": 82, "Ac 6d": 7, "Ac 5f": 5, "F 2p": 5, "the rest": 1}, "shares_of_the_lowest_empty_state_percent": {"Ac 6d": 59, "Ac 5f": 12, "the rest": 29}}, "ground_state": {"method": "r²SCAN", "program": "our DFT code", "energy_above_hull_meV_per_atom": 0, "magnetic_order": "none"}, "run_times": {"this_property": ["Our DFT code, r²SCAN single point with density of states (7 atoms, 7×7×7 k-mesh, 15×15×15 k-mesh for the density of states): 22 s on 16 vCPUs (Intel Xeon)."]}}